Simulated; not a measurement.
{"formula": "Li2CdFeCl6", "space_group": "P1", "property": "relaxed structure and formation energy", "method": {"name": "r²SCAN+U (U = 2.5 eV on Fe)", "program": "dft", "known_error": "On oxides and halides with a U in our tests, it missed measured formation enthalpies by 0.03 eV per atom and volumes by 1% on average. Its competing phases and elements may have used any of our builds. Put on one zero, their energies agreed within 0.13 meV per atom in nine of ten, but about one magnetic run in fifty ended in another state."}, "notes": ["A learned potential took the relaxation's first steps, and DFT finished it. No distortion of lower symmetry was looked for, except any that an order of spins or orbitals brings, so the crystal may be unstable against one.", "The hull is built from a list of measured and predicted phases of these elements, in the same method. Most of those were relaxed by a learned potential and then loosely by DFT, which in a few left the potential's cell as it was.", "The energies of the metals with a U, and of O₂, F₂ and Cl₂, each have a shift that is fitted to measured formation enthalpies.", "A label such as Li1 counts that element's sites, in the structure's order.", "The formation energy is relative to bcc Li, hcp Cd, Fe's fitted energy and Cl₂'s fitted energy.", "Our list of phases has no other structure of this formula, so none was compared.", "Its gap is called direct or indirect in the zone of the magnetic cell, which is twice as large as the crystal's primitive cell and folds its bands.", "In our tests on five chlorides and bromides, the gap in r²SCAN with a U was up to 1.5 eV too narrow.", "r²SCAN+U can choose the wrong magnetic order, or give one to a crystal that really has none.", "With a U, an order of the d orbitals can distort a crystal far more than it really does."], "caution": "Some of these results are doubtful; see the notes after them.", "structure": {"cell": {"a": 6.35, "b": 6.398, "c": 6.898, "alpha": 62.75, "beta": 63.01, "gamma": 60.4}, "sites": [["Li", "1a", 0, 0, 0], ["Li", "1a", 0.496, 0.4859, 0.5165], ["Cd", "1a", 0.301, 0.2985, 0.0978], ["Fe", "1a", 0.803, 0.8041, 0.5848], ["Cl", "1a", 0.068, 0.7196, 0.7985], ["Cl", "1a", 0.2078, 0.5928, 0.3081], ["Cl", "1a", 0.4039, 0.0751, 0.7999], ["Cl", "1a", 0.5939, 0.8814, 0.3145], ["Cl", "1a", 0.7144, 0.4043, 0.8013], ["Cl", "1a", 0.8867, 0.2071, 0.309]], "relaxed_in": "r²SCAN+U (U = 2.5 eV on Fe)", "before_relaxation": {"source": "a calculated one from the Alexandria database", "space_group": "R3", "cell": {"a": 6.434, "c": 17.61}, "sites": [["Li", "3a", 0, 0, 0], ["Li", "3a", 0, 0, 0.4945], ["Cd", "3a", 0, 0, 0.1945], ["Fe", "3a", 0, 0, 0.6898], ["Cl", "9b", 0.0102, 0.7021, 0.5981], ["Cl", "9b", 0.0157, 0.3372, 0.7596]]}}, "values": {"formation_energy_eV_per_atom": -1.572, "energy_above_hull_meV_per_atom": 28, "band_gap_eV": 3.18, "gap_is_direct": true, "least_direct_gap_eV": 3.18, "density_g_per_cm3": 3.17, "volume_Å3_per_atom": 20.7, "magnetic_order": "antiferromagnetic", "kind_of_order_is_decided_in_this_method": true, "net_moment_μB_per_formula_unit": 0.0, "dimensions_of_bonding": 3, "is_polar": true, "nearest_neighbours_Å": {"Fe–Cl": 2.43, "Li–Cl": 2.47, "Cd–Cl": 2.57}, "neighbours": {"Li1 and Li2": "6 Cl at 2.47 to 2.70 Å [LiCl₆ octahedron, angles 78 to 100°]", "Cd": "6 Cl at 2.57 to 2.73 Å [CdCl₆ octahedron, angles 82 to 100°]", "Fe": "6 Cl at 2.43 to 2.56 Å [FeCl₆ octahedron, angles 84 to 97°]", "Cl1, Cl2, Cl3, Cl4, Cl5 and Cl6": "1 Fe at 2.43 to 2.56 Å, 2 Li at 2.47 to 2.70 Å and 1 Cd at 2.57 to 2.73 Å"}, "shortest_distances_of_other_pairs_Å": {"Li–Cd": 3.41, "Li–Fe": 3.43}, "lowest_mixture_of_other_formulas": [{"formula": "Li2FeCl4", "space_group": "Imma", "share_of_atoms": 0.7, "formation_energy_eV_per_atom": -1.702, "structure_is_from": "the Materials Project"}, {"formula": "CdCl2", "space_group": "R-3m", "share_of_atoms": 0.3, "formation_energy_eV_per_atom": -1.362, "structure_is_from": "the Materials Project"}], "energy_above_that_mixture_meV_per_atom": 28}, "notes_on_the_results": {"notes": ["The lowest orders that were compared lie within 1 meV per magnetic atom of each other, so in this method the crystal would order only below about 10 K, if at all, unless other pairs of spins couple more strongly.", "The crystal's relaxation began in space group R3 with 10 atoms in the primitive cell, and didn't keep that symmetry.", "Through its 6 Cl, Li1 shares a face with 1 Fe, edges with 3 Cd, and corners with 6 Li (Li–Cl–Li 129 to 135°) and 3 Fe. Through its 6 Cl, Li2 shares a face with 1 Cd, edges with 3 Fe, and corners with 6 Li (Li–Cl–Li 129 to 135°) and 3 Cd. Through its 6 Cl, Cd shares a face with 1 Li, edges with 3 Li, and corners with 3 Li and 6 Fe. Through its 6 Cl, Fe shares a face with 1 Li, edges with 3 Li, and corners with 3 Li and 6 Cd.", "Occupations of the d shells' natural orbitals, out of 1 for each spin, with U = 2.5 eV on Fe: Fe, majority 1.00 × 5 and minority 0.99, 0.13, 0.08, 0.03 × 2.", "The electrons with a U may settle in several states, and this is the lowest that a search found in this cell. The orbitals with a U have less symmetry than the starting structure, and the atoms were free to follow."]}, "run_times": {"relaxation_and_ground_state": ["The learned potential PET-OMat, first guess at the structure, which DFT may not use (10 atoms): 9 s on 4 vCPUs (AMD EPYC).", "r²SCAN+U single point (10 atoms, 4×4×4 k-mesh, spin-polarised): 45 s on 4 vCPUs (Intel Xeon).", "r²SCAN+U search for the lowest filling of the orbitals, 3 runs (spin-polarised, light settings): from 2.0 min (10 atoms, 3×3×3 k-mesh) to 4.3 min (20 atoms, 8 k-points) on 4 vCPUs (Intel Xeon), summing to 9.8 min.", "r²SCAN+U single point, 15 runs (10 atoms): from 19 s (3×3×3 k-mesh, light settings) to 3.1 min (48 k-points, spin-polarised) on 4 vCPUs (Intel Xeon), summing to 19 min.", "r²SCAN+U single point, 10 runs (20 atoms, spin-polarised): from 7 s (18 k-points, light settings) to 2.8 min (105 k-points) on 16 vCPUs (Intel Xeon), summing to 6.7 min.", "r²SCAN+U relaxation, 5 runs (10 atoms, spin-polarised): from 65 s (4×4×4 k-mesh, 5 steps) to 4.1 min (6×6×6 k-mesh, 2 steps) on 16 vCPUs (Intel Xeon), summing to 11 min.", "r²SCAN+U single point with band energies, 2 runs (20 atoms, 105 k-points, spin-polarised): 75 s (bands at 38 k-points) and 2.6 min (bands at 113 k-points) on 16 vCPUs (Intel Xeon).", "Together these used 7.6 vCPU-hours."]}}